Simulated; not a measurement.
{"formula": "InCrO4", "space_group": "Cmcm", "property": "phonon spectrum", "method": {"name": "harmonic phonons by finite displacements in r²SCAN+U", "program": "The DFT code for the forces and phonopy 4.13 for the dynamical matrices, with our own scripts for the force constants, their interpolation and the sums", "known_error": "In our tests of r²SCAN on magnetic insulators, mostly with a U, the highest optical frequency at Γ, without any longitudinal shift, was typically 1% from the measured one and at worst 35% (17 crystals), and the entropy, which lacks the spins' part, up to 22% too low (4). Those tests had phonopy's usual interpolation, and not this one, which hasn't been tested against measurement. It's least sure for the softest sound waves, which it can make too stiff or too soft, and so for the displacements, above all in layers, chains or molecules."}, "notes": ["The force constants are from frozen waves at 6 distinct wavevectors, on a superlattice that is at least 10 Å across.", "The LO–TO splitting is from Born charges and ε∞ found by perturbation theory with PBEsol+U, on the crystal as relaxed in PBEsol+U, with a U of 2.8 eV on Cr, so the longitudinal modes and the highest frequency are less sure than the rest.", "The optical frequencies at Γ are without the shift of the longitudinal modes.", "The sums over the modes are given whether or not the crystal survives to each temperature, and leave out anharmonicity, thermal expansion and the spins' part.", "An instability between the calculated wavevectors could be missed, as could a weak one to a uniform strain.", "The Debye temperature is that of a Debye spectrum with the same mean frequency, and can lie far from the usual one, which rests on the sound waves.", "Wavevectors q are in the reciprocal axes of the conventional cell. After ≡ comes the shortest equivalent one.", "The remaining notes are on the crystal's structure and ground state.", "r²SCAN+U can choose the wrong magnetic order, or give one to a crystal that really has none."], "caution": "The crystal's structure or ground state is in some doubt; see the notes after the results.", "values": {"has_imaginary_modes": false, "highest_frequency_cm-1": 949, "optical_frequencies_at_gamma_cm-1": [98, 110, 146, 148, 151, 166, 192, 202, 221, 224, 249, 253, 254, 306, 313, 339, 363, 363, 363, 368, 388, 393, 430, 451, 455, 660, 685, 694, 725, 881, 882, 891, 923], "highest_longitudinal_frequency_at_gamma_cm-1": 947, "frequencies_at_zone_boundary_cm-1": {"q = (1/2, 1/2, 0)": [56, 73, 78, 111, 133, 147, 152, 160, 167, 188, 195, 220, 232, 241, 275, 288, 306, 307, 317, 340, 355, 366, 379, 402, 405, 430, 468, 475, 660, 682, 762, 818, 883, 901, 904, 910], "q = (1, 0, 0) ≡ (0, 1, 0)": [61, 64, 98, 113, 114, 155, 163, 170, 178, 195, 196, 200, 218, 243, 244, 259, 275, 306, 325, 339, 350, 352, 390, 408, 410, 452, 461, 515, 673, 698, 770, 802, 878, 894, 915, 916], "q = (1, 0, 1/2) ≡ (0, 1, 1/2)": [73, 73, 109, 109, 135, 135, 163, 163, 187, 187, 211, 211, 220, 220, 236, 236, 316, 316, 331, 331, 335, 335, 402, 402, 430, 430, 487, 487, 686, 686, 786, 786, 890, 890, 915, 915], "q = (0, 0, 1/2)": [75, 75, 75, 75, 117, 117, 145, 145, 194, 194, 214, 214, 221, 221, 264, 264, 305, 305, 352, 352, 362, 362, 386, 386, 410, 410, 471, 471, 672, 672, 707, 707, 881, 881, 946, 946], "q = (1/2, 1/2, 1/2)": [78, 78, 109, 109, 131, 131, 162, 162, 176, 176, 200, 200, 241, 241, 286, 286, 298, 298, 336, 336, 351, 351, 380, 380, 436, 436, 466, 466, 667, 667, 786, 786, 878, 878, 924, 924]}, "dispersion_cm-1": {"(ζ, 0, 0)": {"ζ = 0": [0, 0, 0, 98, 110, 146, 148, 166, 167, 192, 202, 221, 224, 249, 253, 299, 306, 313, 340, 363, 363, 363, 368, 387, 393, 430, 451, 455, 660, 694, 725, 836, 881, 882, 891, 923], "ζ = 1/2*": [76, 77, 84, 104, 128, 137, 142, 163, 183, 191, 193, 228, 235, 243, 274, 278, 309, 314, 315, 335, 335, 351, 394, 401, 423, 431, 454, 479, 669, 682, 760, 829, 878, 898, 902, 907], "ζ = 1": [61, 64, 98, 113, 114, 155, 163, 170, 178, 195, 196, 200, 218, 243, 244, 259, 275, 306, 325, 339, 350, 352, 390, 408, 410, 452, 461, 515, 673, 698, 770, 802, 878, 894, 915, 916]}, "(0, ζ, 0)": {"ζ = 0": [0, 0, 0, 98, 110, 146, 148, 151, 166, 192, 221, 224, 234, 249, 254, 254, 306, 338, 339, 363, 363, 363, 368, 387, 430, 434, 451, 455, 660, 685, 694, 797, 881, 882, 923, 923], "ζ = 1/2*": [45, 55, 77, 97, 104, 153, 163, 164, 172, 187, 209, 218, 225, 235, 248, 254, 312, 323, 327, 339, 359, 361, 380, 387, 425, 445, 447, 496, 666, 694, 735, 796, 880, 889, 919, 920], "ζ = 1": [61, 64, 98, 113, 114, 155, 163, 170, 178, 195, 196, 200, 218, 243, 244, 259, 275, 306, 325, 339, 350, 352, 390, 408, 410, 452, 461, 515, 673, 698, 770, 802, 878, 894, 915, 916]}, "(0, 0, ζ)": {"ζ = 0": [0, 0, 0, 98, 114, 146, 148, 151, 182, 192, 202, 221, 224, 249, 253, 254, 306, 313, 339, 363, 363, 368, 376, 387, 393, 430, 455, 476, 660, 685, 694, 725, 881, 891, 923, 947], "ζ = 1/4*": [39, 41, 67, 94, 103, 141, 145, 149, 184, 201, 202, 208, 231, 242, 245, 267, 305, 310, 341, 362, 362, 364, 380, 391, 394, 425, 461, 476, 663, 681, 698, 719, 880, 886, 934, 949], "ζ = 1/2": [75, 75, 75, 75, 117, 117, 145, 145, 194, 194, 214, 214, 221, 221, 264, 264, 305, 305, 352, 352, 362, 362, 386, 386, 410, 410, 471, 471, 672, 672, 707, 707, 881, 881, 946, 946]}}, "density_of_states": {"bin_width_cm-1": 50, "percent_of_modes": [1, 9, 8, 12, 11, 5, 13, 8, 6, 5, 0, 0, 0, 6, 1, 3, 1, 6, 6]}, "mean_frequency_cm-1": 382, "mean_frequency_by_element_cm-1": {"In": 159, "Cr": 388, "O": 437}, "debye_temperature_of_the_mean_frequency_K": 733, "widest_gap_cm-1": 145, "branch_groups": [{"branches": 28, "range_cm-1": [0, 515], "kinetic_energy_percent": {"O": 63, "In": 21, "Cr": 15}}, {"branches": 4, "range_cm-1": [660, 836], "kinetic_energy_percent": {"O": 78, "Cr": 21}}, {"branches": 4, "range_cm-1": [876, 949], "kinetic_energy_percent": {"O": 80, "Cr": 20}}], "zero_point_energy_meV_per_atom": 71.1, "vibrational_free_energy_meV_per_atom": {"50 K": 71, "100 K": 69, "200 K": 60, "298 K": 43, "600 K": -44, "1000 K": -213}, "vibrational_entropy_J_per_K_mol_atoms": {"50 K": 1.4, "100 K": 5.1, "200 K": 13.1, "298 K": 19.8, "600 K": 34.4, "1000 K": 46.4}, "isochoric_heat_capacity_J_per_K_mol_atoms": {"50 K": 3.1, "100 K": 8.1, "200 K": 14.9, "298 K": 18.5, "600 K": 22.7, "1000 K": 24.1}, "isochoric_specific_heat_at_298_K_J_per_g_K": 0.482, "mean_on_site_force_constant_N_per_m": {"In": 237, "Cr": 703, "O": 239}, "rms_displacement_along_one_axis_at_298_K_Å": {"In": 0.08, "Cr": 0.075, "O": 0.095}, "rms_displacement_along_one_axis_at_0_K_Å": {"In": 0.036, "Cr": 0.039, "O": 0.059}, "rms_displacement_by_axis_at_298_K_Å": {"In": {"a": 0.084, "b": 0.089, "c": 0.066}, "Cr": {"a": 0.066, "b": 0.082, "c": 0.075}, "O": {"a": 0.096, "b": 0.101, "c": 0.089}}}, "structure": {"cell": {"a": 5.728, "b": 8.249, "c": 6.678}, "sites": [["In", "4a", 0, 0, 0], ["Cr", "4c", 0, 0.3634, 0.25], ["O", "8f", 0, 0.2596, 0.0391], ["O", "8g", 0.2411, 0.9787, 0.25]], "relaxed_in": "r²SCAN+U (U = 1 eV on Cr)", "starting_structure": "a calculated one from the Open Quantum Materials Database"}, "ground_state": {"method": "r²SCAN+U", "program": "dft", "energy_above_hull_meV_per_atom": 73, "magnetic_order": "antiferromagnetic", "kind_of_order_is_decided_in_this_method": false}, "notes_on_the_results": {"notes": ["For the interpolation, each force constant, apart from the dipoles' part, which is summed by Ewald's method, is shared among its pair's periodic images, with weights that fall as the seventh power of their distance, and the shares are then adjusted to meet Born and Huang's conditions of rotational invariance and zero stress. That leaves the modes at the superlattice's own wavevectors as they were calculated.", "The zone's boundary is listed only where a wave doubles the cell. The softest mode there has 57% of its kinetic energy on In, 23% on Cr and 20% on O, and moves the atoms mostly along b.", "The forces are those of its calculated antiferromagnetic order at 0 K.", "The dispersion's lines are in the reciprocal axes of the conventional cell, and run from Γ up to the wave that doubles the primitive cell. A point with * is interpolated, which is least sure for the lowest branches, and can make a real mode imaginary, or an imaginary one real. At ζ = 0 the longitudinal modes have their shift for that direction.", "The remaining notes are on the crystal's structure and ground state.", "The magnetic order is undecided, since the lowest states are too close to rank with confidence.", "The gap depends on the order: in r²SCAN+U and on the same k-points, another state, with a net moment of 1.0 μB per formula unit, has a gap that is 0.37 eV narrower.", "In our tests on oxides of tetravalent or pentavalent Cr, so narrow a gap in r²SCAN with a U was typically a quarter of HSE06's. So it may be several times too narrow, though the only one that we could set against measurement was too wide."]}, "run_times": {"this_property": ["r²SCAN+U single point, 55 runs (spin-polarised): from 22 s (12 atoms, 384 k-points) to 2.1 min (24 atoms, 192 k-points) on 16 vCPUs (AMD EPYC), summing to 77 min.", "PBEsol+U single point, 6 runs (12 atoms, spin-polarised): from 7 s (45 k-points, light settings) to 37 s (384 k-points) on 4 vCPUs (AMD EPYC), summing to 94 s.", "PBEsol+U search for the lowest filling of the orbitals, 2 runs (12 atoms, 3×3×3 k-mesh, spin-polarised, light settings): 7 to 28 s each on 4 vCPUs (AMD EPYC).", "PBEsol+U relaxation (12 atoms, 128 k-points, spin-polarised, 5 steps): 16 s on 16 vCPUs (AMD EPYC).", "PBEsol+U single point with band energies (12 atoms, 240 k-points, bands at 146 k-points, spin-polarised): 18 s on 16 vCPUs (AMD EPYC).", "PBEsol+U single point with band energies (12 atoms, 240 k-points, bands at 30 k-points, spin-polarised): 29 s on 4 vCPUs (AMD EPYC).", "PBEsol+U DFPT permittivity and Born charges with their ground state (12 atoms, 240 k-points, further k-points of its own for the field's response, spin-polarised): 52 s on 16 vCPUs (AMD EPYC).", "phonopy, phonon spectrum and thermal properties from given force constants (12 atoms): 2 s on 4 vCPUs (AMD EPYC).", "phonopy, phonon spectrum and thermal properties from given force constants (12 atoms): 10 s on 1 vCPU (Intel Xeon).", "phonopy, phonon density of states from given force constants (12 atoms): 3 s on 1 vCPU (Intel Xeon).", "phonopy, phonon dispersion from given force constants (12 atoms): 1 s on 1 vCPU (Intel Xeon).", "Together these used 21 vCPU-hours."]}}